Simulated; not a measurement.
{"formula": "K2AgUCl8", "space_group": "P2/m", "property": "effective masses", "method": {"name": "r²SCAN+U without spin–orbit coupling or phonons, as the bare bands' conductivity masses, averaged over each edge's carriers at 300 K", "program": "The DFT code and BoltzTraP2 26.3.1"}, "notes": ["A carrier's mass is the harmonic mean over directions.", "The distance to the next band is the least at one k-point, among the states within 0.1 eV of the edge.", "A density-of-states mass is that of one band with both spins which would hold as many carriers.", "The moments are held in their order, which a real crystal may have lost at 300 K. Another order, even of nearly the same energy, can halve or double a heavy mass.", "Values are capped at 50 mₑ. A heavier mass is only rough, and the interpolation's noise can make it far too light.", "These masses can depend strongly on the U, and with the same U two codes differed by a quarter in one of our tests. Real carriers in such a crystal may hop as small polarons, which are left out.", "In reality an actinide's 5f bands are much changed by spin–orbit coupling and by correlation, which are left out, so the figures for any edge that is made of them are only a rough guide.", "Coordinates of k are in the reciprocal axes of the conventional cell.", "The remaining notes are on the crystal's structure and ground state.", "The ground state's moments on uranium are the spins alone, without the orbital moments that spin–orbit coupling brings. The real moments on uranium, and their order, may be quite different, or they may vanish.", "In our tests on UO₂, CeO₂ and CeF₃, the gap in r²SCAN+U was about 1 to 3 eV too narrow (against the measured gaps in Chen and Kaltsoyannis, J. Phys. Chem. C 126, 11426, 2022; Lukens et al., Chemical Science, 2023; and Itoh et al., Journal of Luminescence, 2009).", "With spin–orbit coupling a gap in r²SCAN+U is usually too narrow, so it needn't be nearer the real one than the gap without.", "r²SCAN+U can choose the wrong magnetic order, or give one to a crystal that really has none."], "caution": "Some of these results are doubtful; see the notes after them.", "values": {"electron_mass_mₑ": 9.3, "electron_masses_by_direction_mₑ": {"along [101]": 3.3, "at 2° from [10−1]": "over 50", "along b": "over 50"}, "electron_density_of_states_mass_mₑ": 9.4, "effective_density_of_conduction_states_at_300_K_per_cm3": 7.3e+20, "conduction_bottom_at": "zone-boundary point k = (0, 0, 0.5)", "distance_to_the_next_conduction_band_of_its_spin_eV": 0.0, "distance_to_the_conduction_bottom_of_the_other_spin_eV": 0.48, "hole_mass_mₑ": 5.7, "hole_masses_by_direction_mₑ": {"at 3° from [101]": 2.6, "along b": 8.5, "at 5° from [10−1]": 45}, "hole_density_of_states_mass_mₑ": 5.6, "effective_density_of_valence_states_at_300_K_per_cm3": 3.3e+20, "valence_top_at": "zone-boundary point k = (0.5, 0.5, 0)", "distance_to_the_next_valence_band_of_its_spin_eV": 0.12, "distance_to_the_valence_top_of_the_other_spin_eV": 0.01}, "structure": {"cell": {"a": 6.415, "b": 9.634, "c": 6.638, "beta": 96.1}, "sites": [["K", "2i", 0, 0.2303, 0], ["Ag", "1g", 0.5, 0, 0.5], ["U", "1h", 0.5, 0.5, 0.5], ["Cl", "2m", 0.2539, 0, 0.2099], ["Cl", "2n", 0.262, 0.5, 0.1649], ["Cl", "4o", 0.2781, 0.3112, 0.6331]], "relaxed_in": "r²SCAN+U (U = 1 eV on uranium)", "starting_structure": "a calculated one from the Alexandria database"}, "ground_state": {"method": "r²SCAN+U", "program": "dft", "energy_above_hull_meV_per_atom": 46, "magnetic_order": "ferromagnetic", "kind_of_order_is_decided_in_this_method": false}, "notes_on_the_results": {"notes": ["Electrons, whose edge lies at the zone-boundary point k = (0, 0, 0.5): 3.27 mₑ along [101], 94 at 2° from [10−1] and 150 along b, with a harmonic mean of 9.29. Their density-of-states mass, that of one band with both spins which would hold as many carriers as all their valleys do, is 9.43 mₑ. At the edge's own wavevector, the next band of its spin lies 0.06 eV higher. Among the states within 0.1 eV of the edge, that vertical distance falls to zero. The other spin's edge lies about 0.48 eV higher.", "The gap of these bands, 0.86 eV, is well under HSE06's, 1.99, so their edges may be other states than the real ones, or have other shapes.", "The remaining notes are on the crystal's structure and ground state.", "The magnetic order is undecided, since the lowest states are too close to rank with confidence."], "on_the_method": {"known_error": "We have no test on magnets or on bands as narrow as its electrons' and holes', whose masses depend strongly on the functional and the U, and whose real carriers often hop as small polarons."}}, "run_times": {"this_property": ["r²SCAN+U single point with band energies, 5 runs (12 atoms, 96 k-points, spin-polarised): from 42 s (bands at 50 k-points) to 2.8 min (bands at 320 k-points) on 16 vCPUs, summing to 7.6 min.", "BoltzTraP2, band interpolation and Boltzmann transport (12 atoms, 13 bands, 345 irreducible k-points): 5 s on 4 vCPUs (AMD EPYC).", "Together these used 2.0 vCPU-hours."]}}